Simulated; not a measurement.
{"formula": "Mo2SeS3", "space_group": "P3m1", "property": "point defect", "of": {"defect": "Nb on Mo's site", "site": ["Mo", "1a", 0, 0, 0]}, "method": {"name": "r²SCAN+rVV10 supercell at one k-point, searched from several starting structures in PBEsol, corrected for its size, and set against HSE06's band edges", "program": "VASP 6.6.1, with our DFT code for the band edges and the permittivity, and pydefect 0.10.1 for the correction", "known_error": "Twenty-four acceptors' levels were 0.26 eV from measured ones on average, and mostly too deep; formation energies were 0.5 eV off for Schottky and Frenkel pairs, nearly all in halides, and a like calculation of neutral oxygen vacancies was 0.8 eV off."}, "notes": ["Where Nb has a partly filled d or f shell, its levels are less sure, since r²SCAN misplaces such a shell.", "Only the nearest neighbours are listed, so longer bonds may be left out."], "caution": "Some of these results are doubtful; see the notes after them.", "values": {"host_band_gap_eV": 1.17, "stable_charges": [0, -1], "transition_levels": [{"charges": "0/-1", "above_valence_band_eV": 0.09, "below_conduction_band_eV": 1.08, "kind": "shallow acceptor"}], "formation_energy_with_fermi_level_at_valence_band_top_eV": {"0": 0.19, "-1": 0.28}, "formation_energy_with_fermi_level_in_mid_gap_eV": -0.31, "growth_for_these_energies": {"favours_the_defect": "most", "chemical_potentials_from_elements_at_0_K_eV": {"Nb": -2.68, "Mo": -1.92}, "in_equilibrium_with": ["the phases into which the crystal would decompose, in its place", "solid MoS₂ from the Materials Project", "solid Nb₃S₅ from the Materials Project", "solid NbSe₃ from the Materials Project"]}}, "structure": {"cell": {"a": 3.205, "c": 12.595}, "sites": [["Mo", "1a", 0, 0, 0], ["Mo", "1b", "1/3", "2/3", 0.4899], ["Se", "1a", 0, 0, 0.6252], ["S", "1a", 0, 0, 0.3682], ["S", "1b", "1/3", "2/3", 0.1228], ["S", "1b", "1/3", "2/3", 0.8773]], "relaxed_in": "r²SCAN+rVV10", "starting_structure": "a calculated one from the Materials Project"}, "ground_state": {"method": "r²SCAN+rVV10", "program": "our DFT code", "energy_above_hull_meV_per_atom": 7, "magnetic_order": "none"}, "notes_on_the_results": {"notes": ["Charges from +1 to −1 were calculated, in a supercell of 54 atoms whose images lie 9.6 Å apart. There, at one mean-value k-point, away from Γ, VASP relaxed nine defect structures with PBEsol, and then, with r²SCAN+rVV10, the best at each charge that the defect held. A relaxation stops, often at its first step in the second functional, once it is predicted to gain under 4 meV more in the first or 8 meV in the second, and that gain is counted. One that runs out of steps may have up to 50 meV left. The size correction (after Kumagai and Oba) uses a static permittivity of 6.1 to 15.4 by axis. Of two sites it is on the one that is lowest at a charge of +1, by 0.31 eV in PBEsol. Its other charges were started only there, and on another site its levels may differ.", "Aligned by the mean electrostatic potential, HSE06's valence-band top lies 0.26 eV below r²SCAN+rVV10's, and its conduction-band bottom 0.08 eV above r²SCAN+rVV10's, whose gap is 0.83 eV with the supercell's settings. Unless it is said below, a deep level stays put while those edges move, so its depth changes by that edge's shift.", "The level (0/−1) is shallow: no deeper state of its hole was found by a search that began in PBEsol, and a hydrogen-like model with a calculated band mass of 0.81 free-electron masses binds it by roughly 0.087 eV.", "At a charge of −1, it has 6 S at 2.46 Å, where Mo had 6 S at 2.41 Å.", "These energies put the crystal 7 meV per atom above its competing phases of other formulas, which is within the functional's error, so it is taken as level with them, which narrows the chemical potentials' range or fixes them.", "With the Fermi level less than 0.89 eV below the conduction-band bottom its energy is below zero, so it would form until it had pushed the Fermi level back.", "The remaining notes are on the crystal's structure and ground state.", "An estimate puts this formula's other structure higher. It rests on a stored DFT result in our DFT code's r²SCAN, shifted by a fit to the scale of our DFT code's r²SCAN+rVV10. Only the shift depends on a structure that a learned potential relaxed.", "At its size, the gap in r²SCAN+rVV10 is typically 20 to 40% too narrow, by our tests, and can be under half the real one."]}, "run_times": {"this_property": ["Our DFT code, r²SCAN single point, 2 runs (6 atoms): 5 s (98 k-points) and 9 s (432 k-points) on 4 vCPUs (Intel Xeon).", "Our DFT code, r²SCAN single point with band energies, 3 runs (6 atoms, 225 k-points): from 6 s (bands at 4 k-points) to 17 s (bands at 179 k-points) on 4 vCPUs, summing to 31 s.", "Our DFT code, HSE06 single point with band energies (6 atoms, 225 k-points, bands at 2 k-points): 55 s on 16 vCPUs (AMD EPYC).", "Our DFT code, HSE06 single point (6 atoms, 225 k-points): 40 s on 16 vCPUs (AMD EPYC).", "Our DFT code, r²SCAN DFPT Γ-point phonons, permittivity and Born charges with their ground state (6 atoms, 225 k-points, 225-point k-mesh for the density and further k-points of its own for the field's response): 19 s on 16 vCPUs (AMD EPYC).", "pydefect, finite-size charge corrections, 8 runs: 2 to 3 s each on 4 vCPUs (AMD EPYC), summing to 18 s.", "Its runs, timed or not, include those on the perfect crystal, and any on an element, but not those behind its hull of competing phases."]}}